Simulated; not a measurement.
{"formula": "Gd2Ge2O7", "space_group": "C2/m", "property": "band gap and magnetic moments under pressure", "method": {"name": "r²SCAN, from cells of slightly less and more volume with the shape and atoms relaxed, at 0 K", "program": "dft", "known_error": "In our tests of r²SCAN on nine mostly stiff crystals without moments, the gap's dE/d ln V was on average 1.0 eV from the measured one and its dE/dP 7 meV per GPa, though a soft crystal's error per GPa can be many times that, and those tests say nothing of a magnet's slopes."}, "notes": ["The remaining notes are on the crystal's structure and ground state.", "The gap in r²SCAN is typically 20 to 30% too narrow, by our tests.", "r²SCAN can choose the wrong magnetic order, or give one to a crystal that really has none."], "caution": "Some of these results are doubtful; see the notes after them.", "structure": {"cell": {"a": 7.114, "b": 9.245, "c": 4.968, "beta": 101.85}, "sites": [["Gd", "4g", 0, 0.3043, 0], ["Ge", "4i", 0.2268, 0, 0.4124], ["O", "2c", 0, 0, 0.5], ["O", "4i", 0.3937, 0, 0.7232], ["O", "8j", 0.2405, 0.1559, 0.2171]], "relaxed_in": "r²SCAN", "starting_structure": "a calculated one from the Alexandria database"}, "values": {"gap_slope_with_pressure_meV_per_GPa": null, "gap_slope_with_log_volume_eV": null, "least_direct_gap_slope_with_log_volume_eV": null, "log_moment_slope_with_log_volume": 0.01, "hydrostatic_bulk_modulus_GPa": 118}, "ground_state": {"method": "r²SCAN", "program": "dft", "energy_above_hull_meV_per_atom": 18, "band_gap_eV": 4.57, "magnetic_order": "antiferromagnetic"}, "notes_on_the_results": {"notes": ["With 2% less and more volume (steps of 0.02 in ln V), and the shape and atoms relaxed, in the same magnetic order, the pressure changes by +2.37 and −2.37 GPa, which is a bulk modulus of 118 GPa. Each 1% of volume changes a by 0.12%, b by 0.59% and c by 0.36%, and the angles too.", "The r²SCAN gap changes by +55 meV when squeezed and by −73 meV when stretched. Those make no single slope. The squeezed side alone gives a dE/d ln V of −2.73 eV and the stretched side −3.66, and neither counts as a result.", "The least direct gap changes by +55 meV when squeezed and by −73 meV when stretched. Those make no single slope. The squeezed side alone gives a dE/d ln V of −2.73 eV and the stretched side −3.66, and neither counts as a result.", "The integral of the spin density's size, which is 1.28 μB per atom, changes by −0.03% when squeezed and by +0.03% when stretched, so d ln m/d ln V is 0.01.", "The remaining notes are on the crystal's structure and ground state.", "The crystal lies 18 meV per atom above another structure of this formula, one from OQMD in space group P4_12_12.", "Another structure of this formula, a measured one (COD 1528084) in space group P1, lies 11 meV per atom below the crystal."]}, "run_times": {"this_property": ["r²SCAN relaxation in a fixed cell, 9 runs (11 atoms, 256 k-points, spin-polarised): from 29 s (3 steps) to 62 s (5 steps) on 16 vCPUs (AMD EPYC), summing to 6.8 min.", "r²SCAN single point with band energies, 3 runs (11 atoms, 256 k-points, bands at 66 k-points, spin-polarised): 20 to 36 s each on 16 vCPUs, summing to 78 s.", "Together these used 2.2 vCPU-hours."]}}